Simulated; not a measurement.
{"title": "Ga in place of Si, by its depth in H-covered 4H-SiC(0001)", "sort": "surface segregation", "process": "epitaxy on 4H-SiC from the vapour, or its doping, pretreatment or contamination", "equation": "Ga (deep) + Si (shallow) → Ga (shallow) + Si (deep)", "surface": "H-covered 4H-SiC(0001): the face that ends in Si. Each dangling bond bears H.", "series": [{"series": "surface segregation, as the dopant changes (its sublattice: Si sites; crystal: 4H-SiC; face: (0001); cover: H)", "what_changes": "the dopant", "here": "Ga"}, {"series": "surface segregation, as the face changes (dopant: Ga; its sublattice: Si sites; crystal: 4H-SiC; cover: H)", "what_changes": "the face", "here": "(0001)"}], "method": {"slab": "The slab has 10 atomic layers, and was built at the bulk's r²SCAN+rVV10 lattice constants. Its lowest two layers are held, as is the underside's ending of H. The top's reconstruction and cover were chosen, and weren't tested against others. The dopant was relaxed from the lattice's sites. No other form, such as an interstitial, was searched for. For this record DFT relaxed all but the 36 held atoms of the slab's 144 (GaSi₅₉C₆₀H₂₄), in a periodic cell of 10.65 by 10.65 Å at 120° (0.98 nm²) that is 25 Å high. Any DFT that went into making the slab beforehand, as for its lattice constants, was done in our DFT code, another plane-wave PAW code.", "dft": "Plane-wave PAW DFT in VASP 6.6.1, with a cutoff of 500 eV, a 2×2 mesh of k-points shifted from Γ by 0.5 and 0.5 of a step, Gaussian smearing of 0.02 eV and a dipole correction. Each gas is one molecule in a box, at the same cutoff. The PAW datasets are VASP's C_GW_new, Ga_d, H_GW and Si, whose projectors are applied in real space on slabs. Structures were converged on r²SCAN+rVV10's own forces, to 0.03 eV/Å unless a doubt says otherwise, by our optimiser, in which a learned potential only chooses the next point. Each energy is then a single point from a fresh start, with its total moment held at a whole number. Where a closed shell on a slab had orbitals that polarise easily, or a narrow gap, a start with opposed moments was tried too, and a triplet if that won, if the gap was narrow or, in r²SCAN+rVV10, if one atom had filled and empty levels close together. A molecule with a small gap was tried at other total moments. Other methods began from r²SCAN+rVV10's moments, and on a slab kept an open shell's total. The lowest state is given, and that search can miss a lower one. The values in HSE06-D3(BJ), rev-vdW-DF2 and RPBE are such single points on r²SCAN+rVV10's structures, and not those methods' own minima or saddles. RPBE has no dispersion term, so can put a state that dispersion binds, as it does a large adsorbed molecule, far too high. Short launches in RPBE start each run, seed its spins, and print the charges of r²SCAN+rVV10's orbitals, which they then hold still. Their energies and forces, of which VASP can warn, aren't used.", "search": "Each slab was relaxed by DFT from the built lattice, with no search for rebuilt forms, so a lower form may exist."}, "known_errors": ["This sort of step missed our check against measurements. Against 6 measured segregation enthalpies on Si(001) and Ge(001), r²SCAN+rVV10 was off by 0.29 eV on average (53% of their mean size), and too low in 4. On the same structures the error was 0.30 eV (53%) in HSE06-D3(BJ), 0.26 eV (47%) in rev-vdW-DF2, 0.28 eV (51%) in RPBE. Of 9 differences over 0.3 eV between those cases, r²SCAN+rVV10 had the right sign in 8, and was off by 0.39 eV (72%) on average. The references are all one laboratory's, from growth that may not have reached equilibrium, and no compound was checked. These checks, and any counts of repeated searches, are from calculations in our DFT code, another code. On our DFT code's structures for 81 cases, VASP's barriers and energies differed from that code's by a mean 0.016 eV in r²SCAN+rVV10 (1.4% of their mean size), by 0.009 eV or less in HSE06-D3(BJ) and RPBE (under 1%), and by 0.031 eV in rev-vdW-DF2 (3%). In the 38 quickest of 64 cases that were repeated whole, r²SCAN+rVV10's values differed by a median 0.013 eV (1%). But three of those searches ended with another path or site, and had values up to fourfold, or 1.5 eV, apart.", "In our DFT code, a finer k-mesh moved barriers and reaction energies by under 0.01 eV on average (under 1%), and by 0.17 eV at most.", "Segregation energies can depend more on the k-mesh than that average, where the dopant gives a carrier. A dopant can also give its carrier to the surface's own states, and its energy then needn't have levelled off by the deep reference's layer. Those tests were in our DFT code.", "Energies are electronic ones, extrapolated to no smearing, with no zero-point, thermal or entropy terms and no spin–orbit coupling. They hold for this slab and coverage, and the slab's size wasn't varied for this case."], "doubts": ["Some of these results are doubtful; see the notes after them."], "values": [{"quantity": "segregation energy to the top atomic layer", "definition": "The neutral slab's energy with the Ga atom there, less that with it in the fifth atomic layer, so it's negative where the shallower site is favoured. There is one Ga atom to 98 Å² of the face, so neither state is the dilute bulk's. The polytype's hexagonal and cubic sites alternate with depth, so a value may include their difference. In a covered site the Ga atom starts bonded to that site's H.", "eV": {"r²SCAN+rVV10": 0.11, "HSE06-D3(BJ)": 0.08, "rev-vdW-DF2": 0.06, "RPBE": 0.06}, "agreement": "The slab's 3 methods with dispersion agree on the sign, and span 0.05 eV, or 45% of r²SCAN+rVV10's value. RPBE, without dispersion, has the same sign as r²SCAN+rVV10."}, {"quantity": "segregation energy to the third atomic layer", "definition": "As for the value before, at this site.", "eV": {"r²SCAN+rVV10": 0.03, "HSE06-D3(BJ)": 0.03, "rev-vdW-DF2": 0.03, "RPBE": 0.01}, "agreement": "The slab's 3 methods with dispersion agree on the sign, and span 0.00 eV."}, {"quantity": "segregation energy to the top atomic layer, with that site's H gone to the gas as ½ H₂", "definition": "The energy of the slab with a bare Ga atom in its top layer and of half a H₂ molecule, less that of the wholly covered slab with the Ga atom in the fifth atomic layer.", "eV": {"r²SCAN+rVV10": -0.86, "HSE06-D3(BJ)": -1.39, "rev-vdW-DF2": -0.79, "RPBE": -0.92}, "agreement": "The slab's 3 methods with dispersion agree on the sign, and span 0.60 eV, or 70% of r²SCAN+rVV10's value. RPBE, without dispersion, has the same sign as r²SCAN+rVV10."}], "notes": ["HSE06-D3(BJ)'s values, and any that build on them, are less sure for the state “Ga in the top atomic layer”, the state “Ga in the third atomic layer” and the state “Ga in the fifth atomic layer”, where r²SCAN+rVV10's gap is under 0.3 eV, since exact exchange on so few k-points can open a false gap.", "HSE06-D3(BJ)'s exact exchange is on VASP's coarser grid (PRECFOCK = Fast). "], "states": {"about": "All of these are r²SCAN+rVV10's, unless a key names another method. An atom's number is its place in the cell, and a bonded neighbour is any atom within about 1.3 times the sum of the covalent radii, which at a saddle can be a mere contact. An atom's moment is that within its Voronoi cell. A slab's gap and edges are those of the whole thin slab at its k-points, surface states and underside included, so they aren't the material's own. Those points omit Γ, so they can overstate even the slab's gap, and serve only to compare states. Where a molecule has no bound empty level, its LUMO is a state of its box. The dipole is the whole cell's, and is positive where its positive end is on top. Bader's charges are from VASP's smooth valence density, in basins that critic2 found, and in tests lay up to 0.23 e from those of our DFT code (about 6% of Si's, and 10% of H's). ", "each": [{"state": "Ga in the top atomic layer", "formula": "GaSi₅₉C₆₀H₂₄", "forms_relaxed_by_dft": 1, "bonded_neighbours_Å": {"Ga5": "H143 1.56, C15 2.03, C19 2.04, C18 2.05"}, "bader_charges_e": {"Ga5": 1.17}, "moments_muB": {"cell": 1.0, "C18": 0.13, "C19": 0.11}, "gap_eV": {"r²SCAN+rVV10": 0.06, "HSE06-D3(BJ)": 0.2}, "band_edges_from_the_vacuum_eV": {"HSE06-D3(BJ)": {"highest_filled": -6.64, "lowest_empty": -6.44}}, "dipole_e_Å": -1.19, "positions_Å": "Ga5 1.77 3.07 17.97; C15 0.85 1.46 17.13; C18 3.63 3.07 17.13; C19 0.85 4.68 17.13; H143 1.78 3.07 19.53"}, {"state": "Ga in the third atomic layer", "formula": "GaSi₅₉C₆₀H₂₄", "forms_relaxed_by_dft": 1, "bonded_neighbours_Å": {"Ga27": "C37 2.01, C41 2.01, C39 2.01, C15 2.02"}, "bader_charges_e": {"Ga27": 1.26}, "moments_muB": {"cell": 1.0}, "gap_eV": {"r²SCAN+rVV10": 0.02, "HSE06-D3(BJ)": 0.16}, "band_edges_from_the_vacuum_eV": {"HSE06-D3(BJ)": {"highest_filled": -6.6, "lowest_empty": -6.44}}, "dipole_e_Å": -1.14, "positions_Å": "C15 0.89 1.54 17.37; Ga27 0.89 1.54 15.35; C37 -0.05 -0.08 14.61; C39 2.76 1.54 14.61; C41 -0.05 3.16 14.61"}, {"state": "Ga in the fifth atomic layer", "formula": "GaSi₅₉C₆₀H₂₄", "forms_relaxed_by_dft": 1, "bonded_neighbours_Å": {"Ga51": "C39 1.99, C66 2.00, C63 2.00, C61 2.00"}, "bader_charges_e": {"Ga51": 1.25}, "moments_muB": {"cell": 1.0}, "gap_eV": {"r²SCAN+rVV10": 0.0, "HSE06-D3(BJ)": 0.1}, "band_edges_from_the_vacuum_eV": {"HSE06-D3(BJ)": {"highest_filled": -6.53, "lowest_empty": -6.43}}, "dipole_e_Å": -1.1, "positions_Å": "C39 2.66 1.54 14.75; Ga51 2.66 1.54 12.77; C61 3.60 -0.09 12.07; C63 0.79 1.54 12.07; C66 3.60 3.16 12.07"}, {"state": "Ga in the top atomic layer, without that site's H", "formula": "GaSi₅₉C₆₀H₂₃", "forms_relaxed_by_dft": 1, "bonded_neighbours_Å": {"Ga5": "C15 1.93, C19 1.93, C18 1.93, Si31 2.91, Si30 2.91, Si27 2.91"}, "bader_charges_e": {"Ga5": 1.21}, "gap_eV": {"r²SCAN+rVV10": 2.69, "HSE06-D3(BJ)": 3.33}, "band_edges_from_the_vacuum_eV": {"r²SCAN+rVV10": {"highest_filled": -6.06, "lowest_empty": -3.37}, "HSE06-D3(BJ)": {"highest_filled": -6.4, "lowest_empty": -3.08}}, "dipole_e_Å": -0.99, "positions_Å": "Ga5 1.77 3.08 17.54; C15 0.83 1.44 17.14; C18 3.66 3.08 17.14; C19 0.83 4.71 17.14; Si27 0.88 1.52 15.26; Si30 3.57 3.08 15.26; Si31 0.88 4.63 15.26"}, {"state": "H₂ in the gas", "formula": "H₂", "bonded_neighbours_Å": {"H1": "H2 0.74"}, "bader_charges_e": {"H1": 0.0}, "homo_lumo_gap_eV": {"r²SCAN+rVV10": 10.86, "HSE06-D3(BJ)": 11.46}}]}, "notes_on_the_results": {"doubts": ["In the state “Ga in the third atomic layer” and the state “Ga in the fifth atomic layer” the slab has no gap over its k-points, as where a carrier spreads through it, so its total moment is only the one that was imposed. "]}, "run_times": ["r²SCAN+rVV10 relaxation in VASP, with the learned potential PET-MAD choosing the steps, 4 runs (143 to 144 atoms): 515 to 1,689 s each on 32 vCPUs (AMD EPYC, Intel Xeon).", "r²SCAN+rVV10 single point in VASP, after a rough start in RPBE, 4 runs (143 to 144 atoms): 432 to 961 s each on 32 vCPUs (AMD EPYC).", "r²SCAN+rVV10 relaxation of a molecule in VASP, with the learned potential PET-MAD choosing the steps (2 atoms): 67 s on 8 vCPUs (AMD EPYC).", "r²SCAN+rVV10 single point of a molecule in VASP, after a rough start in RPBE (2 atoms): 107 s on 8 vCPUs (Intel Xeon).", "rev-vdW-DF2 single point in VASP, after a rough start in RPBE, 3 runs (144 atoms): 556 to 847 s each on 32 vCPUs (AMD EPYC, Intel Xeon).", "RPBE single point in VASP, after a rough start in RPBE, 3 runs (144 atoms): 311 to 427 s each on 32 vCPUs (AMD EPYC, Intel Xeon).", "HSE06-D3(BJ) single point in VASP, after a rough start in RPBE, 4 runs (143 to 144 atoms): 3,305 to 15,645 s each on 32 vCPUs (AMD EPYC).", "rev-vdW-DF2 single point in VASP, after a rough start in RPBE (143 atoms): 574 s on 16 vCPUs (AMD EPYC).", "RPBE single point in VASP, after a rough start in RPBE (143 atoms): 338 s on 16 vCPUs (AMD EPYC).", "rev-vdW-DF2 single point of a molecule in VASP, after a rough start in RPBE (2 atoms): 34 s on 8 vCPUs (AMD EPYC).", "RPBE single point of a molecule in VASP, after a rough start in RPBE (2 atoms): 19 s on 8 vCPUs (AMD EPYC).", "HSE06-D3(BJ) single point of a molecule in VASP, after a rough start in RPBE (2 atoms): 26 s on 8 vCPUs (AMD EPYC)."]}